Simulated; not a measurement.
{"material": "amorphous SiO₂/largely crystalline HfO₂ with an oxide layer of 75% Sr and 25% Te", "family": "dipole layers between amorphous silica and largely crystalline hafnia", "design": {"dopant": "Te", "codopant": "Sr", "share": 75}, "added_cations_1e14_per_cm2": {"Sr": 5.44, "Te": 1.81}, "method": "Learned potentials made this structure. NEP89 quenched the two films, and PET-MAD relaxed them, and then, with every mass set to 25 u, melted the middle of the stack at 5000 K, held it at 3200 K for 4.5 ps, cooled it to 1400 K in 9 ps and then to 100 K, and relaxed it. r²SCAN at 500 eV (PAW, Γ point, dipole correction) then relaxed it for up to 12 steps, towards 0.12 eV/Å. Atoms tagged 0 stayed where the potentials put them, and those tagged 2 moved as one body. The undoped stacks' and crystalline oxides' values were calculated beforehand in the DFT code, with the same PAW files. A threshold shift is the vacuum step of a blank, which is the same stack with a layer of HfO₂, less this stack's.", "check_against_measurements": "This method missed its check: for six elements, differences between mean shifts were 0.32 V off, where 0.25 was allowed and predicting no change gives 0.44. That supports a large change's direction, and not its size. The other quantities are unchecked. Measured with Sr alone, in other stacks: the most negative of five caps of unknown dose (Kirsch et al., Applied Physics Letters, 2008), whose shifts were 0.25 to 0.6 V in size (Sivasubramani et al., VLSI Symposium 2007). No measured shift was compared for Te.", "limits": "There is no silicon channel, gate metal or fixed charge, and the layer was put at the interface by hand. The potentials have no explicit long-range electrostatics. PET-MAD's energies favour large dipoles more than r²SCAN's do, so it probably exaggerates differences between layers. The slab's free faces can set its gap. The melt's height is fixed by an assumed volume for each oxide, which the added thickness mostly repeats.", "note": "This is one small glass. Its step scatters from glass to glass by 0.6 to 1.2 V, depending on the layer, so only the mean of many is a prediction. A state's shares are as the DFT code divides it among the atoms, and another division would give other shares.", "zero_of_the_shifts": "The blank only adds HfO₂ to HfO₂, which should shift nothing, yet its vacuum step lies 0.26 ± 0.05 V from that of the stack with no layer, for an unknown cause. So the zero of these shifts is unsure by about that much, and those from the blank were mostly more negative than the measured ones.", "threshold_shift_of_all_cells_V": {"mean": -1.175, "standard_error": 0.09, "cells": 128, "mean_from_the_stack_with_no_layer": -0.911}, "r2SCAN": {"vacuum_step_hafnia_less_silica_eV": -0.511, "slab_gap_eV": 4.157, "highest_filled_state_shares": {"O": 0.95, "Si": 0.04, "Hf": 0.0, "Sr": 0.0, "Te": 0.0}, "lowest_empty_state_shares": {"O": 0.44, "Si": 0.01, "Hf": 0.44, "Sr": 0.01, "Te": 0.11}, "threshold_shift_V": -1.35, "largest_force_left_eV_per_angstrom": 0.062, "dopants": {"Sr": {"effective_coordination_number": 6.33, "oxygen_bond_angstrom": 2.603, "share_of_its_oxygens_on_Si": 0.47, "share_of_its_oxygens_on_Hf": 0.53}, "Te": {"effective_coordination_number": 3.71, "oxygen_bond_angstrom": 1.978, "share_of_its_oxygens_on_Si": 0.5, "share_of_its_oxygens_on_Hf": 0.38}}, "Si_O_Si_bridges": 43, "oxygens_on_one_Si": 10, "O_O_bonds": 0}, "structure_from_the_learned_potentials": {"cell_angstrom": [10.5, 10.5, 29.0], "elements": "O O O O Si O Si O O O O O Si O O Si Si Si O Si Si O O O Si O Si O O Si O O O Si O O O O O Si Si O O Si O O O O O Si Si O O O O O O Si Si O Si O O O Si Si O O Si O O Si O Hf Hf O O O O O O O O O O O O Hf O O Hf Hf O O O Hf Hf O O Hf O Hf Hf O Hf Hf Hf Hf O O Hf O Hf O O O O O O O O O O Hf O O O O Hf Hf Hf Hf O O O O Hf O Hf O O Hf O O O O Sr O O Te O O Te Sr O Sr O O Sr Sr Sr O", "tags": "010011110010000101000110111100010010000011101100100010111111000110101101212112222211122112221222111211121121112222121111211121222112122222212111111111111111111111", "positions_angstrom": [[7.958, 3.794, 7.578], [6.838, 10.417, 12.456], [5.118, 6.359, 5.278], [9.864, 5.05, 6.027], [2.924, 9.648, 9.515], [0.723, 2.812, 9.687], [3.074, 4.682, 11.027], [8.622, 1.784, 12.23], [9.252, 0.925, 7.73], [0.346, 1.408, 5.596], [4.627, 4.428, 11.471], [6.62, 9.999, 7.592], [1.799, 3.466, 8.54], [5.679, 4.941, 7.367], [5.818, 0.955, 5.419], [10.027, 7.471, 11.912], [1.825, 1.175, 6.274], [7.371, 1.132, 11.482], [1.164, 7.209, 6.485], [4.845, 2.131, 5.97], [5.746, 4.946, 5.734], [6.437, 3.784, 9.638], [7.244, 4.428, 12.171], [1.703, 10.051, 6.28], [0.988, 1.33, 10.388], [6.087, 2.161, 11.578], [7.245, 8.028, 11.051], [6.299, 8.8, 9.994], [5.318, 7.782, 7.608], [0.31, 5.913, 7.059], [3.46, 8.271, 5.933], [2.035, 4.077, 12.124], [8.858, 8.914, 8.758], [5.643, 9.071, 8.541], [3.05, 8.801, 10.881], [2.117, 8.838, 8.358], [7.311, 4.863, 5.269], [4.976, 3.59, 5.218], [1.847, 2.175, 7.562], [2.095, 8.552, 6.76], [9.197, 7.4, 9.281], [8.72, 8.541, 11.747], [7.73, 0.617, 9.97], [9.296, 1.217, 6.1], [9.683, 6.259, 12.887], [2.998, 3.958, 9.515], [4.357, 10.012, 8.859], [9.771, 6.56, 8.084], [7.842, 6.846, 10.067], [6.4, 3.652, 8.051], [5.002, 7.804, 6.008], [8.697, 2.614, 5.524], [10.363, 7.123, 10.363], [8.28, 0.032, 5.55], [10.268, 0.295, 10.057], [7.12, 8.858, 14.658], [2.644, 6.253, 10.855], [8.985, 0.048, 9.076], [6.223, 9.251, 13.41], [0.959, 8.147, 12.33], [6.719, 10.214, 5.955], [3.318, 1.574, 5.696], [5.481, 2.404, 7.48], [1.101, 1.524, 11.981], [3.527, 10.057, 14.956], [8.514, 4.124, 6.082], [2.304, 0.607, 9.809], [6.064, 8.851, 5.33], [6.114, 3.796, 11.232], [6.305, 7.887, 12.393], [1.253, 4.799, 7.791], [2.548, 7.574, 11.853], [6.278, 2.389, 21.958], [8.804, 5.361, 17.335], [7.742, 2.386, 23.351], [8.215, 7.052, 16.423], [10.39, 0.544, 20.119], [1.025, 5.889, 21.962], [1.025, 9.393, 21.958], [1.028, 2.392, 21.968], [9.0, 9.402, 21.761], [3.789, 7.643, 23.717], [6.097, 2.462, 16.645], [2.918, 2.84, 15.606], [0.682, 1.267, 16.595], [6.595, 4.134, 23.78], [3.752, 9.403, 21.762], [8.558, 9.037, 16.216], [9.747, 9.159, 17.935], [3.787, 4.141, 23.728], [5.165, 7.637, 22.252], [7.747, 5.886, 23.35], [5.522, 4.404, 14.769], [1.35, 7.642, 23.77], [9.003, 2.39, 21.769], [5.159, 0.639, 22.25], [5.65, 5.774, 19.322], [7.853, 1.764, 19.189], [2.377, 10.215, 18.579], [10.409, 0.642, 22.253], [4.389, 8.056, 17.766], [3.868, 9.034, 19.426], [0.618, 9.333, 19.286], [6.6, 7.637, 23.776], [4.622, 3.824, 16.343], [2.461, 1.372, 17.322], [7.747, 9.391, 23.347], [6.303, 1.14, 18.19], [4.008, 2.552, 18.151], [2.642, 5.006, 19.362], [2.497, 5.889, 23.347], [6.274, 9.388, 21.962], [2.496, 2.39, 23.356], [9.035, 4.141, 23.724], [10.424, 4.249, 20.164], [1.343, 0.639, 23.78], [2.966, 8.613, 15.524], [10.037, 8.844, 14.997], [0.099, 5.995, 17.792], [5.159, 5.454, 17.453], [9.034, 0.638, 23.726], [4.768, 9.786, 13.902], [10.23, 7.665, 20.155], [0.96, 6.021, 19.562], [6.592, 0.639, 23.776], [5.093, 0.22, 19.676], [3.785, 0.642, 23.724], [1.346, 4.143, 23.782], [10.412, 7.642, 22.249], [9.75, 2.411, 19.518], [9.864, 2.543, 15.881], [10.411, 4.138, 22.256], [5.112, 4.069, 20.151], [9.002, 5.892, 21.765], [9.039, 7.643, 23.718], [3.754, 5.887, 21.764], [2.496, 9.394, 23.346], [3.752, 2.394, 21.77], [5.159, 4.135, 22.256], [5.342, 7.647, 20.124], [6.276, 5.885, 21.965], [3.139, 3.201, 19.791], [1.531, 2.335, 18.986], [2.159, 7.861, 19.6], [0.578, 2.8, 14.16], [7.55, 5.78, 18.9], [7.345, 6.057, 14.114], [9.497, 3.323, 17.74], [3.958, 0.379, 16.269], [4.293, 7.195, 16.083], [2.959, 5.921, 16.12], [3.175, 7.25, 13.246], [2.357, 2.389, 13.606], [7.813, 8.636, 19.652], [8.706, 1.148, 15.269], [6.884, 2.469, 14.265], [8.762, 4.345, 15.49], [7.108, 9.99, 17.543], [1.13, 7.031, 14.76], [9.913, 3.892, 11.969], [10.142, 0.069, 13.396], [2.318, 0.376, 14.177]]}, "structure_after_r2SCAN": {"cell_angstrom": [10.5, 10.5, 29.0], "elements": "O O O O Si O Si O O O O O Si O O Si Si Si O Si Si O O O Si O Si O O Si O O O Si O O O O O Si Si O O Si O O O O O Si Si O O O O O O Si Si O Si O O O Si Si O O Si O O Si O Hf Hf O O O O O O O O O O O O Hf O O Hf Hf O O O Hf Hf O O Hf O Hf Hf O Hf Hf Hf Hf O O Hf O Hf O O O O O O O O O O Hf O O O O Hf Hf Hf Hf O O O O Hf O Hf O O Hf O O O O Sr O O Te O O Te Sr O Sr O O Sr Sr Sr O", "tags": "010011110010000101000110111100010010000011101100100010111111000110101101212112222211122112221222111211121121112222121111211121222112122222212111111111111111111111", "positions_angstrom": [[7.958, 3.794, 7.578], [6.794, 10.374, 12.336], [5.118, 6.359, 5.278], [9.864, 5.05, 6.027], [2.927, 9.642, 9.517], [0.697, 2.81, 9.644], [3.074, 4.695, 10.999], [8.581, 1.761, 12.156], [9.252, 0.925, 7.73], [0.346, 1.408, 5.596], [4.625, 4.451, 11.43], [6.62, 9.999, 7.592], [1.799, 3.466, 8.54], [5.679, 4.941, 7.367], [5.818, 0.955, 5.419], [10.03, 7.441, 11.907], [1.825, 1.175, 6.274], [7.324, 1.122, 11.413], [1.164, 7.209, 6.485], [4.845, 2.131, 5.97], [5.746, 4.946, 5.734], [6.433, 3.78, 9.624], [7.254, 4.403, 12.11], [1.703, 10.051, 6.28], [0.972, 1.327, 10.328], [6.043, 2.15, 11.531], [7.249, 8.0, 11.011], [6.315, 8.803, 9.972], [5.318, 7.782, 7.608], [0.31, 5.913, 7.059], [3.46, 8.271, 5.933], [2.028, 4.094, 12.086], [8.858, 8.914, 8.758], [5.643, 9.071, 8.541], [3.051, 8.798, 10.882], [2.117, 8.838, 8.358], [7.311, 4.863, 5.269], [4.976, 3.59, 5.218], [1.847, 2.175, 7.562], [2.095, 8.552, 6.76], [9.189, 7.394, 9.275], [8.713, 8.499, 11.719], [7.699, 0.629, 9.902], [9.296, 1.217, 6.1], [9.688, 6.219, 12.862], [3.004, 3.935, 9.503], [4.357, 10.012, 8.859], [9.771, 6.56, 8.084], [7.826, 6.825, 10.018], [6.4, 3.652, 8.051], [5.002, 7.804, 6.008], [8.697, 2.614, 5.524], [10.344, 7.092, 10.355], [8.28, 0.032, 5.55], [10.251, 0.279, 10.044], [7.013, 8.867, 14.555], [2.638, 6.255, 10.774], [8.97, 0.042, 9.061], [6.149, 9.216, 13.28], [0.971, 8.112, 12.29], [6.719, 10.214, 5.955], [3.318, 1.574, 5.696], [5.481, 2.404, 7.48], [1.087, 1.538, 11.906], [3.458, 10.006, 14.756], [8.514, 4.124, 6.082], [2.292, 0.603, 9.768], [6.064, 8.851, 5.33], [6.093, 3.788, 11.208], [6.275, 7.828, 12.312], [1.253, 4.799, 7.791], [2.543, 7.539, 11.82], [6.352, 2.321, 21.628], [8.837, 5.311, 17.069], [7.817, 2.319, 23.02], [8.258, 7.02, 16.195], [10.446, 0.478, 19.802], [1.099, 5.822, 21.631], [1.099, 9.326, 21.628], [1.102, 2.324, 21.638], [9.075, 9.334, 21.43], [3.863, 7.575, 23.387], [6.114, 2.477, 16.454], [2.868, 2.822, 15.428], [0.643, 1.204, 16.427], [6.669, 4.067, 23.45], [3.826, 9.336, 21.431], [8.546, 9.047, 15.987], [9.796, 9.12, 17.65], [3.861, 4.073, 23.397], [5.239, 7.57, 21.921], [7.822, 5.818, 23.019], [5.448, 4.321, 14.528], [1.424, 7.574, 23.44], [9.077, 2.322, 21.438], [5.233, 0.572, 21.92], [5.738, 5.712, 19.046], [7.902, 1.726, 18.918], [2.421, 10.159, 18.308], [10.483, 0.574, 21.922], [4.448, 8.051, 17.432], [3.924, 8.978, 19.12], [0.675, 9.269, 18.996], [6.674, 7.569, 23.446], [4.603, 3.827, 16.144], [2.455, 1.325, 17.086], [7.822, 9.323, 23.017], [6.317, 1.127, 17.976], [4.036, 2.466, 17.892], [2.721, 4.951, 19.001], [2.571, 5.822, 23.017], [6.349, 9.321, 21.631], [2.57, 2.323, 23.025], [9.109, 4.073, 23.394], [10.51, 4.207, 19.84], [1.418, 0.571, 23.449], [2.888, 8.573, 15.347], [9.986, 8.789, 14.734], [0.171, 5.938, 17.431], [5.277, 5.447, 17.167], [9.108, 0.571, 23.395], [4.656, 9.703, 13.67], [10.304, 7.584, 19.824], [1.036, 5.957, 19.218], [6.666, 0.572, 23.446], [5.125, 0.196, 19.449], [3.86, 0.574, 23.393], [1.421, 4.075, 23.452], [10.486, 7.574, 21.918], [9.804, 2.354, 19.248], [9.823, 2.449, 15.688], [10.485, 4.071, 21.926], [5.182, 3.991, 19.822], [9.076, 5.824, 21.434], [9.114, 7.575, 23.387], [3.829, 5.819, 21.434], [2.57, 9.326, 23.015], [3.826, 2.326, 21.439], [5.234, 4.068, 21.925], [5.404, 7.591, 19.794], [6.35, 5.817, 21.635], [3.191, 3.159, 19.513], [1.576, 2.291, 18.726], [2.234, 7.791, 19.275], [0.57, 2.786, 14.033], [7.639, 5.725, 18.655], [7.288, 6.012, 14.002], [9.514, 3.302, 17.499], [3.973, 0.345, 16.02], [4.259, 7.177, 15.771], [3.001, 5.843, 15.939], [3.172, 7.132, 13.192], [2.346, 2.362, 13.486], [7.868, 8.584, 19.362], [8.687, 1.001, 15.13], [6.878, 2.419, 14.152], [8.718, 4.253, 15.246], [7.116, 9.969, 17.345], [1.015, 6.928, 14.766], [9.88, 3.878, 11.948], [10.141, 0.024, 13.208], [2.241, 0.346, 14.025]]}, "run_times": ["melt and quench of 2 cells with the learned potential PET-MAD, 64 runs (162 atoms): 2,706 to 5,179 s each on 4 vCPUs (AMD EPYC, Intel Xeon).", "r²SCAN relaxation, 128 runs (162 atoms): 121 to 1,333 s each on 16 vCPUs (AMD EPYC, Intel Xeon).", "HSE06 single point, 4 runs (162 atoms): 609 to 1,243 s each on 16 vCPUs (AMD EPYC, Intel Xeon)."]}